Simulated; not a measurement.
{"formula": "DyCuGe", "space_group": "P6_3mc", "property": "relaxed structure and ground state", "method": {"name": "r²SCAN", "program": "VASP 6.6.1", "in_general": "The crystal is relaxed with density functional theory in VASP, a plane-wave PAW code, using r²SCAN, a meta-GGA functional, with spin. DFT starts from a learned potential's guess (PET-MAD or PET-OMat) where that lies near the starting structure, and from the starting structure too where the guess goes far. A few collinear magnetic orders are tried wherever a moment survives, and the relaxation keeps the starting symmetry unless such an order lowers it. All this is at 0 K, for perfectly ordered crystals, without zero-point energy, spin–orbit coupling, a Hubbard U or long-range dispersion forces. VASP gives the energies, forces and stresses, and our own optimiser moves the atoms and the cell, with the stress corrected for the finite cutoff.", "caveats": ["Holding 4f in the core leaves false steps in formation energy. Beyond La's own error against measurement, our sesquioxides in plain r²SCAN are bound too weakly by 0.4 eV for each Pr, 0.2 for Nd and 0.1 for Sm, Gd or Lu, and too strongly by 0.1 for Tb to Er and 0.25 for Tm.", "The steps are smaller in halides and alloys. The energy above competing phases mostly cancels these steps. A frozen 4f shell overstates the lanthanides' contraction. In our r²SCAN tests against measured cells, insulators' volumes were typically 2% too large with Pr or Nd and 1 to 2% too small with Dy to Tm, against 0.5% too large with Y, La or Lu.", "Our PAW files hold the 4f electrons of Dy in the core, as those of a trivalent ion, so its 4f moments and levels are left out unless a method treats that shell by name."]}, "notes": ["Dy is calculated as trivalent, with its 4f electrons held in the core, so their moment and levels are left out.", "Holding 4f in the core leaves false steps in formation energy. Beyond La's own error against measurement, our sesquioxides in plain r²SCAN are bound too weakly by 0.4 eV for each Pr, 0.2 for Nd and 0.1 for Sm, Gd or Lu, and too strongly by 0.1 for Tb to Er and 0.25 for Tm. The steps are smaller in halides and alloys. The energy above competing phases mostly cancels these steps. A frozen 4f shell overstates the lanthanides' contraction. In our r²SCAN tests against measured cells, insulators' volumes were typically 2% too large with Pr or Nd and 1 to 2% too small with Dy to Tm, against 0.5% too large with Y, La or Lu."], "values": {"volume_Å3_per_atom": 18.72, "density_g_per_cm3": 8.83, "band_gap_eV": 0.0, "magnetic_order_without_4f_moments": "none"}, "structure": {"cell": {"a": 4.211, "c": 7.312}, "sites": [["Dy", "2a", 0, 0, 0], ["Cu", "2b", "1/3", "2/3", 0.2244], ["Ge", "2b", "1/3", "2/3", 0.7714]], "relaxed_in": "r²SCAN", "starting_structure": "a calculated one from the Materials Project", "before_relaxation": {"space_group": "P6_3mc", "cell": {"a": 4.232, "c": 7.203}, "sites": [["Dy", "2a", 0, 0, 0], ["Cu", "2b", "1/3", "2/3", 0.2139], ["Ge", "2b", "1/3", "2/3", 0.7758]]}}, "notes_on_the_results": {"notes": ["Relaxed DyCuGe: space group P6_3mc, 6 atoms in the primitive cell, 18.72 Å³ per atom, 8.83 g/cm³", "Neighbours: Dy has 6 Cu (3 at 2.93 and 3 at 3.16 Å), 6 Ge (3 at 2.95 and 3 at 3.14 Å) and 2 Dy at 3.66 Å. Cu has 3 Ge at 2.46 Å and 6 Dy (3 at 2.93 and 3 at 3.16 Å). Ge has 3 Cu at 2.46 Å and 6 Dy (3 at 2.95 and 3 at 3.14 Å).", "Formation energy: −0.777 eV per atom, from hcp Dy (space group P6_3/mmc; taken without spin, though weak 5d moments would lower it by about 20 meV per atom), fcc Cu (space group Fm-3m) and Ge (space group Fd-3m).", "Magnetism: no moments. No lower state came from starting with parallel spins. Dy's 4f moment is left out, since its 4f electrons are held in the core.", "Band gap (r²SCAN): none, so it is a metal. Its electrons could fill whole bands, but these overlap the next by at least 1.08 eV. The density of states at the Fermi level, averaged over about 0.1 eV, is 0.14 per eV per atom."]}, "run_times": {"this_calculation": ["The learned potential PET-OMat, first guess at the structure, which DFT may not use (6 atoms): 9 s on 4 vCPUs (Intel Xeon).", "VASP, r²SCAN single point, 4 runs (6 atoms): from 81 s (75 k-points, spin-polarised, light settings) to 2.8 min (600 k-points) on 4 vCPUs (AMD EPYC), summing to 8.6 min.", "The learned potential PET-OMat, finite-difference Hessian to precondition DFT's relaxation (6 atoms): 9 s on 4 vCPUs (Intel Xeon).", "VASP, r²SCAN relaxation (6 atoms, 196 k-points, 2 steps): 2.8 min on 4 vCPUs (AMD EPYC).", "VASP, r²SCAN single point with band energies (6 atoms, 600 k-points, bands at 125 k-points): 84 s on 16 vCPUs (Intel Xeon).", "Together these used 69 vCPU-minutes."]}}